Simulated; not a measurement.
{"fragment": "Al(N(CH3)2)2(Me-amd)", "formula": "AlC8H21N4", "abbreviations": {"Me-amd": "N,N'-dimethylacetamidinate, C4H9N2"}, "face": "NiAl(100)", "about": "Part of a network of reactions for the thermal atomic layer deposition of NiAl on itself. The slab was cut from the crystal at rev-vdW-DF2's lattice (a = 2.881 Å), and is 8.6 Å thick, with its lowest 57% of atoms held and Al outermost. In rev-vdW-DF2 its surface energy is 26% above that of the lowest face that was tried, (110), at chemical potentials midway between those of the film's equilibria with its two neighbouring solids. In rev-vdW-DF2's tests of this slab with Cl, CO and an adatom, a finer k-mesh than the energies' moved an energy of adsorption by up to 0.02 eV (1.4%), a wider cell (where the site was the same) by 0.007 eV (0.4%), and more held layers by 0.03 eV (1.9%), where the percentages are of those energies' mean size.", "method": "Plane-wave PAW DFT. rev-vdW-DF2 made the structures and vibrations, from starts that learned potentials proposed, and r²SCAN+rVV10, optB88-vdW and RPBE are single points on those structures. optB88-vdW is close kin to rev-vdW-DF2, so their agreement shows little, and RPBE has no dispersion, so it binds large fragments too weakly. A star marks what is adsorbed. Each fragment is alone in its cell on a clean face, where a film that grows is crowded and rough. Energies are electronic, with no zero-point energy unless they say so. The slab is Al72Ni54, with its lowest 72 atoms held, in a cell of 1.49 nm² by 27.5 Å, with a dipole correction. Its k-mesh is 2×2 shifted for structures and 3×3 shifted for energies, which are extrapolated from a Gaussian smearing of 0.2 eV. Each energy had a search for lower electronic states. rev-vdW-DF2's also tested for a magnet, and the other methods have spin only where it found one. Free molecules and solids were relaxed in rev-vdW-DF2 too, in cells and meshes of their own, and each method has one cutoff for them and the slab. Atoms count as bonded within 1.22 times the sum of their covalent radii plus 0.1 Å, and hollows of different stacking aren't told apart. Wavenumbers are with the slab held still, so by the reduced mass the stretch of a bond to one of its atoms is too low, by up to about half where that atom is much the lighter.", "search": "The learned potential PET-MAD relaxed 112 starts, which were made by docking it at random sites. It then tried 96 changes to the lowest. Another learned potential relaxed 144 more starts. DFT relaxed 4 of the proposed structures.", "known_errors": ["Against 9 binding energies of H, O and small molecules on Ru, Rh and Ir, derived from measurements, the mean absolute error was 0.33 eV (29% of the mean size) in rev-vdW-DF2, 0.49 (43%) in r²SCAN+rVV10, 0.33 (29%) in optB88-vdW and 0.29 (25%) in RPBE. In rev-vdW-DF2, all of them were too strong. RPBE's error is mostly that of NH₃ and two alkanes, which it binds too weakly or not at all. In rev-vdW-DF2, 7 differences between them of over 0.2 eV (0.61 on average) were 25% off, and 100% had the right sign. So rev-vdW-DF2 missed our pass mark (0.2 eV and 25%, with differences under 50% off and 85% right in sign). Trends between faces are barely tested. No measured case had a halogen, a precursor or a large ligand, or was on Mo or a compound.", "In all 26 whole reactions that were checked against tabulated enthalpies (of metal halides, carbonyls and RuO₄), all four methods put the way from the gaseous precursor to the film too far uphill, by a mean 1.6 to 1.9 eV a molecule (47% to 57% of the mean size). Their spread doesn't show this error, and how it's shared among the steps is unknown.", "A random 75 early fragments were searched again, about three times as hard and from another seed. In rev-vdW-DF2 that found a state over 0.1 eV lower (3% of a mean formation energy) in 6 of them, by at most 0.8 eV. The larger ones among them had had about 50 to 65 starts on PET-MAD, where later ones have 112."], "first_starts_that_became_something_else_on_PET-MAD": {"Al(N(CH3)2)(Me-amd)* + N(CH3)2*": 6, "Al(N(CH3)2)2* + Me-amd*": 1}, "adsorption_energy_eV": {"reaction": "Al(N(CH3)2)2(Me-amd)(g) → Al(N(CH3)2)2(Me-amd)*", "rev-vdW-DF2": -4.03, "r²SCAN+rVV10": -4.37, "optB88-vdW": -4.16, "RPBE": -1.56, "range": "2.81 eV, 80% of their mean size (0.34 eV without RPBE)", "signs": "agree"}, "formation_energy_eV": {"reaction": "Al(solid) + 8 CH4(g) + 4 NH3(g) → Al(N(CH3)2)2(Me-amd)* + 11.5 H2(g)", "rev-vdW-DF2": 2.68, "r²SCAN+rVV10": 3.39, "optB88-vdW": 2.14, "RPBE": 7.16, "range": "5.02 eV, 131% of their mean size (1.25 eV without RPBE)", "signs": "agree"}, "desorption": {"about": "Whole, by detailed balance with an ideal gas, assuming that every collision sticks with no barrier, on 15 sites a nm². It may react sooner. The adsorbate's atoms vibrate harmonically on a rigid slab, with imaginary modes and those under 50 cm⁻¹ raised to that, which understates the entropy of what is loosely bound.", "°C": [200, 300, 400], "rev-vdW-DF2_zero_point_change_on_adsorbing_eV": 0.05, "free_energy_of_adsorption_at_10_Pa_eV": {"rev-vdW-DF2": [-2.15, -1.76, -1.38], "r²SCAN+rVV10": [-2.49, -2.1, -1.72], "optB88-vdW": [-2.29, -1.9, -1.51], "RPBE": [0.32, 0.71, 1.1]}, "log10_rate_constant_per_s": {"rev-vdW-DF2": [-19.2, -11.8, -6.6], "r²SCAN+rVV10": [-22.8, -14.8, -9.2], "optB88-vdW": [-20.6, -13.0, -7.6], "RPBE": [7.2, 10.0, 11.9], "range": [30.0, 24.8, 21.1], "range_without_RPBE": [3.6, 3.0, 2.6]}}, "in_rev-vdW-DF2": {"bonded": "Al to 3 Al; N to 1 Al (×2); N to 2 Al; C to 1 Al", "bonds_to_the_slab_Å": {"Al1–Al(s)": [2.57, 3.02, 3.06], "N15–Al(s)": [2.0], "N24–Al(s)": [2.0, 2.05], "C25–Al(s)": [2.14], "N30–Al(s)": [2.0]}, "own_bonds_Å": {"Al1–N6": 1.82, "C2–N6": 1.45, "N6–C7": 1.45, "Al1–N15": 2.05, "C11–N15": 1.49, "N15–C16": 1.48, "C20–N24": 1.49, "N24–C25": 1.54, "C25–C26": 1.52, "Al1–N30": 2.03, "C25–N30": 1.51, "N30–C31": 1.49}, "bader_charge_e": "not given, as its basins were doubtful", "work_function_eV": {"clean": 4.24, "with_it": 3.63}, "largest_move_of_a_slab_atom_Å": 0.23, "wavenumbers_cm-1": "54 63 74 96 108 119 143 157 172 183 205 211 226 233 237 243 253 256 265 284 289 297 303 312 328 345 356 361 379 419 432 472 488 520 563 612 671 711 756 870 962 971 973 1004 1032 1047 1056 1061 1066 1078 1079 1098 1100 1122 1123 1128 1152 1162 1191 1251 1351 1371 1385 1392 1395 1402 1411 1413 1416 1419 1421 1423 1424 1426 1439 1445 1446 1451 1453 1464 1469 2811 2816 2831 2846 2862 2869 2906 2913 2923 2930 2949 2960 2968 2972 2975 2977 2981 2997 3002 3010 3073", "poses_and_their_eV_above_it_on_the_structures_mesh": [["Al to 3 Al; N to 1 Al (×2); N to 2 Al; C to 1 Al", 0.0], ["Al to 3 Al; N to 1 Al (×2); N to 2 Al; C to 1 Al", 0.36], ["Al to 4 Al; N to 1 Al (×2); N to 2 Al; C to 1 Al", 0.43], ["N to 1 Al (×3); C to 1 Al", 0.52]], "structure_Å": "Al1 0.00 0.00 2.24; C2 -2.13 0.26 4.14; H3 -2.43 1.17 4.70; H4 -2.47 -0.61 4.74; H5 -2.68 0.25 3.19; N6 -0.70 0.23 3.91; C7 0.05 0.25 5.14; H8 -0.20 -0.61 5.80; H9 -0.16 1.17 5.74; H10 1.14 0.22 4.96; C11 -0.49 -2.65 2.76; H12 -1.45 -2.28 2.37; H13 -0.42 -3.74 2.55; H14 -0.48 -2.50 3.85; N15 0.65 -1.94 2.13; C16 1.86 -2.47 2.80; H17 1.85 -2.22 3.88; H18 1.90 -3.57 2.71; H19 2.78 -2.07 2.35; C20 4.17 3.20 2.60; H21 4.92 2.58 3.11; H22 4.69 4.10 2.23; H23 3.42 3.52 3.33; N24 3.57 2.50 1.43; C25 2.75 1.23 1.76; C26 3.29 0.61 3.04; H27 3.24 1.28 3.91; H28 2.72 -0.29 3.30; H29 4.34 0.30 2.91; N30 1.27 1.54 1.87; C31 0.94 2.64 2.81; H32 -0.16 2.76 2.86; H33 1.36 3.60 2.46; H34 1.30 2.44 3.83; Al(s) 0.72 1.85 -0.02; Al(s) -1.37 -0.09 0.07; Al(s) 0.71 -2.10 0.13; Al(s) 2.84 3.76 -0.01; Al(s) 4.80 1.95 -0.05; Al(s) 2.82 -0.01 0.02"}, "run_times": ["a search for a fragment's poses with the learned potential PET-MAD (160 atoms): 1,473 s on 16 vCPUs (AMD EPYC).", "relaxations with a learned potential, and not DFT (160 atoms): 38 s on one shared H100.", "rev-vdW-DF2 relaxation of a slab, 5 runs (126 to 160 atoms): 69 to 1,003 s each on 16 vCPUs (AMD EPYC, Intel Xeon).", "rev-vdW-DF2 single point on a slab, with a search for lower electronic states, 3 runs (126 to 160 atoms): 41 to 880 s each on 16 vCPUs (AMD EPYC).", "r²SCAN+rVV10 single point on a slab, with a search for lower electronic states, 2 runs (126 to 160 atoms): 311 to 539 s each on 16 vCPUs (Intel Xeon).", "optB88-vdW single point on a slab, with a search for lower electronic states, 2 runs (126 to 160 atoms): 102 to 259 s each on 16 vCPUs (AMD EPYC, Intel Xeon).", "RPBE single point on a slab, with a search for lower electronic states, 2 runs (126 to 160 atoms): 194 to 196 s each on 16 vCPUs (Intel Xeon).", "rev-vdW-DF2 force constants of an adsorbate by finite differences in the DFT code, 6 runs (160 atoms): 1,019 to 2,149 s each on 16 vCPUs (AMD EPYC, Intel Xeon)."]}